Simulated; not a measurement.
{"formula": "Na2Sr3Cl8", "space_group": "C2/m", "property": "orbital make-up of the electronic states", "method": {"name": "r²SCAN+rVV10, with Löwdin's projections of the states", "program": "our DFT code", "known_error": "In our tests on 61 crystals, our DFT code and VASP agreed within 0.05 eV on a centre and 1 point on a share nine times in ten, but another choice of orbitals often changes a share by 10 to 60% of itself, and typically moves a centre by 0.1 eV, or by 0.3 for an early metal's d and 0.7 for a metal's p."}, "notes": ["Our DFT code projects the states on free atoms' orbitals, made orthogonal by Löwdin's method, and our own script averages over energy, so counts and shares are approximate.", "A shell's centre is the mean energy of the middle 80% of its filled states, over all its element's atoms, and its marks are the means around their 10% and 90% points. Its count includes its share of the bonds, so a formally empty shell has one too.", "Energies are from the valence-band top, and states are counted down to −17 eV. A shell may have gaps between its marks, so its centre is a mean and needn't be a level. Weight in a distant band can pull a mark far out, and the centre too.", "The shares of the highest filled and the lowest empty state are means over any states that are degenerate with them. Those within 0.3 eV can differ, since a flatter band nearby can outweigh that state.", "The empty d shell of Sr is projected on for the shares, and not for the counts.", "The d shell of Sr is wide enough to take in part of the neighbours' states, so its weight in the filled states can be too high.", "The remaining notes are on the crystal's structure and ground state.", "The gap of a halide in r²SCAN+rVV10 is typically 25 to 35% too narrow, by our tests."], "caution": "Some of these results are doubtful; see the notes after them.", "values": {"filled_shells": {"Cl 3p": {"electrons_per_atom": 5.8, "centre_eV": -0.87, "lower_mark_eV": -1.6, "upper_mark_eV": -0.3}}, "shares_within_0.3_eV_of_the_valence_band_top_percent": {"Cl 3p": 97, "Sr 4d": 2, "the rest": 1}, "shares_within_0.3_eV_of_the_conduction_band_bottom_percent": {"Sr 4d": 4, "Cl 3p": 2, "the rest": 94}, "shares_of_the_highest_filled_state_percent": {"Cl 3p": 99, "Sr 4d": 1, "the rest": 1}, "shares_of_the_lowest_empty_state_percent": {"Sr 4d": 3, "the rest": 97}}, "structure": {"cell": {"a": 12.949, "b": 8.378, "c": 7.411, "beta": 97.66}, "sites": [["Na", "4i", 0.2949, 0, 0.9512], ["Sr", "2a", 0, 0, 0], ["Sr", "4h", 0, 0.2537, 0.5], ["Cl", "4i", 0.1181, 0, 0.3543], ["Cl", "4i", 0.3885, 0, 0.6517], ["Cl", "8j", 0.1305, 0.2292, 0.8509]], "relaxed_in": "r²SCAN+rVV10", "starting_structure": "a calculated one from the Alexandria database"}, "ground_state": {"method": "r²SCAN+rVV10", "program": "our DFT code", "energy_above_hull_meV_per_atom": 105, "magnetic_order": "none"}, "notes_on_the_results": {"notes": ["The rest of the states lies in shells that aren't named, such as most elements' outer s, or in no orbital, as between the atoms. At the conduction-band bottom it is so large that the named shells are a poor description. Most metals' empty p shells aren't projected on, so their neighbours' counts and shares take in part of that weight."]}, "run_times": {"this_property": ["Our DFT code, r²SCAN+rVV10 single point with density of states, 2 runs (13 atoms, 4×4×4 k-mesh, 8×8×8 k-mesh for the density of states): 39 to 41 s each on 16 vCPUs (Intel Xeon).", "Of these, the runs added for the analysis of the shells (methods run: r²SCAN+rVV10) used 11 vCPU-minutes.", "Of these, the runs added for the analysis of the band edges (methods run: r²SCAN+rVV10) used 10 vCPU-minutes.", "A calculation may also rest on runs that weren't added for it."]}}